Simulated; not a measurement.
{"property": "core-level binding energies and their shifts (XPS)", "surface": "hydroxylated monoclinic ZrO₂(-111), with 4.5 bridging OH per nm²", "species": "Ta(NMe2)5 (pentakis(dimethylamido)tantalum), after a reaction on the surface. It has become C10H31N5Ta (with H from the slab, bonded to the surface's O). Within the slab 1 Zr–O and 1 O–H bonds opened.", "series": ["Core levels of the products of the adsorption of compounds of Ta on hydroxylated monoclinic ZrO₂(-111), with 4.5 bridging OH per nm², changing the ligands", "Core levels of the products of the adsorption of Ta(NMe2)5 on hydroxylated crystalline oxides, changing the oxide", "Core levels of the products of the adsorption of Ta(NMe2)5 on monoclinic ZrO₂(-111), changing how the surface is ended"], "slab": "The slab was cut from the bulk crystal, with 3 trilayers, of which the lowest is held. Water was split on it, at places that were sought with the learned potential PET-MAD and ranked in r²SCAN+rVV10. Its back has the same ending, which is held too. Here its cell has 42 H, 78 O, 36 Zr, Ta, 10 C and 5 N in all, on 1.33 nm², which makes 0.75 of the added species per nm². Every OH bridges two Zr, whereas half of those on the like face of HfO₂ are terminal, so the two differ in their sites as well as their cation.", "definition": "A binding energy is the energy that takes one electron out of that atom's core shell, with the other electrons relaxed and the nuclei held, as in the main line of an X-ray photoelectron spectrum (XPS). It counts from the clean face's vacuum level, with the substrate's own lines held where they are on the clean face, as spectra are aligned in practice. A measured spectrum counts from the sample's Fermi level, and so lies several eV lower, so it's the distances between the lines here, the substrate's included, that compare with one. A shift is this line less the other, so that a positive one is a higher binding energy. Its initial-state part is the change in the depth of the shell's Kohn–Sham level without a hole, and its final-state part is the rest, which is negative where the hole is better screened. Satellites, multiplets and vibrations are left out.", "method": "Plane-wave PAW DFT in VASP 6.6.1, in r²SCAN, HSE06 and PBEsol, all on that one structure, with a cutoff of 450 eV, real-space projectors, Gaussian smearing of 0.05 eV, the Γ point, and the Coulomb kernel cut off across the vacuum. The PAW files are H, O, Zr_sv, Ta_pv, C and N_GW. Each energy is the difference of two self-consistent total energies, with and without the hole (ΔSCF). The hole is spherical and has no spin, and the rest of the core is frozen. The runs have no spin. The electron leaves the slab. Our own classical correction turns the thin slab, with a hole in every cell, into a thick solid with one hole. It treats the hole as a charge in a layered dielectric (after Komsa and Pasquarello, Phys. Rev. Lett. 110, 095505, 2013), whose permittivity is the slab's own answer to a field in r²SCAN. With a hole the bands' fillings are held, with few or no empty bands, so VASP's warnings of too few bands and of their order are expected. The energy is minimised until a step gains under 3 meV, or for at most 16 steps (twice, if those still gain over 30), in PBEsol from the ground state's orbitals, and then in each other functional from the last one's. That aims at the state which grows out of the ground state, though where the hole pulls an empty level down, electrons can drift into it. Charges are Bader's, from critic2, and count the hole's own. They're only a rough guide to a shift, since a hole makes its atom's basin swell, and the border between two atoms of one element moves easily. So a species' gain of Bader electrons overstates what the hole draws from the slab, most of all where its atom is bonded to the surface. A bond here is a distance within about 0.4 Å of the sum of two covalent radii.", "scale": "The calculation gives only differences, so each functional is made to match one measured line of each element, which no shift depends on: Ta 4f7/2 at 21.6 eV from the Fermi level in tantalum (as given by the X-Ray Data Booklet), with HSE06 made to match r²SCAN on TaCl5 gas instead; N 1s at 405.52 eV in NH3 gas (as given by Jana and Herbert, 2023); C 1s at 290.84 eV in CH4 gas (as given by Wang and Chong, 2025); O 1s at 539.9 eV in H2O gas (as given by Ozaki et al., 2016); Zr 3d5/2 at 178.8 eV from the Fermi level in zirconium (as given by the X-Ray Data Booklet), with HSE06 made to match r²SCAN on ZrCl4 gas instead. ", "known_errors": "Our lab check was on OH, water and small molecules on oxides, half of them on TiO₂. r²SCAN missed 14 measured shifts between two lines of one element in one sample by 0.30 eV on average, or 11% of their mean size (HSE06 by 0.31 eV and PBEsol by 0.29 eV), and by 1.1 at most, and had the right sign in 14 of the 14 of 0.2 eV or more. It missed 4 distances between lines of unlike elements by 0.34 eV on average, or 0.16% (HSE06 by 0.26 eV and PBEsol by 0.53 eV), and by 0.5 at most. That met our own marks. It had no case like this one, with such a species on this sort of substrate, so these values' errors may be larger. A transition metal's own line in a compound is less sure: r²SCAN missed 6 measured shifts of Ti, Cr, Fe and Co between gases by 0.45 eV on average, or 18% (HSE06 by 0.30 eV). The scale of Ta and Zr is set in a metallic crystal, and carries over to other materials less well. On such scales r²SCAN's binding energies of gases were off from measurements by -0.1 to +0.1 eV for Sn, -1.2 to -0.3 eV for Ti, -1.1 to -0.3 eV for Cr, +0.3 to +0.4 eV for Fe and +0.2 to +0.9 eV for Co (at most 0.3%), and no other element was tested. A distance between such a line and another element's has that error too, and shifts between like compounds should be surer. On the molecules by which we chose the PAW files, r²SCAN's shifts differed on average from those of all-electron PySCF, whose whole core relaxes, by 0.19 eV for Ta (6%; 3 molecules; 0.07 eV in the final-state part alone), 0.04 eV for N (1%; 8 molecules; 0.02 eV in the final-state part alone), 0.05 eV for C (1%; 10 molecules; 0.03 eV in the final-state part alone), 0.03 eV for O (2%; 8 molecules; 0.05 eV in the final-state part alone) and 0.05 eV for Zr (2%; 4 molecules; 0.05 eV in the final-state part alone). In tests on a few insulators and semiconductors, a line moved by 0.03 eV on average and 0.16 at most with the holes twice as far apart, at the same coverage (21 holes, in PBEsol); by 0.03 eV on average and 0.10 at most with a thicker slab (9 holes, in PBEsol); by 0.01 eV on average and 0.08 at most with a finer k-mesh (15 holes, in PBEsol); by 0.03 eV on average and 0.13 at most with a cutoff of 600 eV and exact projectors (9 holes, in r²SCAN). Between our thin slabs of one compound, the distance of the substrate's own lines from each other varies by up to about 0.4 eV (0.7 in SrTiO₃). No shift of a surface species from a free molecule was checked against measurements, and such a one also has the error of the face's vacuum level. The lines are for this coverage, and include the field of the species in the other cells. In three PBEsol tests outside metals, a quarter of the coverage moved a line by 0.14 to 0.37 eV, or 14 to 27% of the species' change to the vacuum level. A line also depends on its structure: bonds 0.02 Å shorter moved one molecule's Hf 4f by 0.22 eV.", "substrate": {"about": "Its own lines are of a hole on one atom near the clean slab's middle, which is only 5 Å under its outermost atoms, moved by their initial-state shifts to the mean of that element's atoms there.", "binding_energy_eV": {"Zr 3d5/2": {"r²SCAN": 186.1, "HSE06": 186.12, "PBEsol": 185.78}, "O 1s": {"r²SCAN": 534.66, "HSE06": 534.63, "PBEsol": 534.83}}, "standard_deviation_of_those_atoms'_levels_in_r²SCAN_eV": {"Zr": 0.05, "O": 0.22}, "electronic_permittivity_in_the_slab's_middle_in_r²SCAN": 4.9, "change_of_the_vacuum_level_from_the_clean_face's_in_r²SCAN_eV": -0.57}, "lines": [{"line": "Ta 4f7/2", "atom": "Ta1", "which_is": "Ta in C10H31N5Ta, bonded to 5 N, and to O of the surface", "atoms_like_it_with_itself": 1, "bond_lengths_ang": {"N": [2.0, 2.03, 2.05, 2.06, 2.36], "surface O": [2.13]}, "height_over_the_clean_face's_outermost_heavy_atom_ang": 2.9, "binding_energy_eV": {"r²SCAN": 29.51, "HSE06": 29.5, "PBEsol": 28.95}, "shifts": [{"from": "free Ta(NMe2)5's Ta bonded to 5 N", "eV": {"r²SCAN": 0.14, "HSE06": 0.16, "PBEsol": 0.05}, "initial-state_part_in_r²SCAN_eV": 1.01, "final-state_part_in_r²SCAN_eV": -0.87}], "in_r²SCAN": {"bader_charge_without_and_with_the_hole_e": [2.66, 2.37], "species'_gain_of_bader_electrons_with_the_hole": 0.15, "correction_for_the_hole's_images_already_included_eV": 3.02}}, {"line": "N 1s", "atom": "N2", "which_is": "N in C10H31N5Ta, bonded to H, 2 C and Ta", "atoms_like_it_with_itself": 1, "bond_lengths_ang": {"H": [1.04], "C": [1.47, 1.48], "Ta": [2.36]}, "hydrogen_bonds": ["donated to O, 1.74 Å from the H"], "height_over_the_clean_face's_outermost_heavy_atom_ang": 2.3, "binding_energy_eV": {"r²SCAN": 404.21, "HSE06": 404.3, "PBEsol": 404.26}, "shifts": [{"from": "free Ta(NMe2)5's N bonded to 2 C and Ta (the mean of 5 such atoms, at 402.88 eV in r²SCAN, which lie from 402.74 to 403.32)", "eV": {"r²SCAN": 1.33, "HSE06": 1.36, "PBEsol": 1.2}, "initial-state_part_in_r²SCAN_eV": 1.67, "final-state_part_in_r²SCAN_eV": -0.34}], "in_r²SCAN": {"bader_charge_without_and_with_the_hole_e": [-1.23, -1.23], "species'_gain_of_bader_electrons_with_the_hole": 0.1, "correction_for_the_hole's_images_already_included_eV": 2.92}}, {"line": "C 1s", "atom": "C3", "which_is": "C in C10H31N5Ta, bonded to 3 H and N", "atoms_like_it_with_itself": 10, "bond_lengths_ang": {"H": [1.09, 1.1, 1.1], "N": [1.45]}, "height_over_the_clean_face's_outermost_heavy_atom_ang": 3.7, "binding_energy_eV": {"r²SCAN": 290.43, "HSE06": 290.45, "PBEsol": 290.35}, "shifts": [{"from": "free Ta(NMe2)5's C bonded to 3 H and N", "eV": {"r²SCAN": -0.24, "HSE06": -0.24, "PBEsol": -0.3}, "initial-state_part_in_r²SCAN_eV": 0.54, "final-state_part_in_r²SCAN_eV": -0.78}], "in_r²SCAN": {"bader_charge_without_and_with_the_hole_e": [0.41, -0.73], "species'_gain_of_bader_electrons_with_the_hole": 0.09, "range_of_the_like_atoms'_initial-state_shifts_from_this_one_eV": [-0.07, 0.26], "correction_for_the_hole's_images_already_included_eV": 3.05}}, {"line": "N 1s", "atom": "N4", "which_is": "N in C10H31N5Ta, bonded to 2 C and Ta", "atoms_like_it_with_itself": 4, "bond_lengths_ang": {"C": [1.45, 1.45], "Ta": [2.0]}, "height_over_the_clean_face's_outermost_heavy_atom_ang": 2.8, "binding_energy_eV": {"r²SCAN": 402.53, "HSE06": 402.58, "PBEsol": 402.65}, "shifts": [{"from": "free Ta(NMe2)5's N bonded to 2 C and Ta (the mean of 5 such atoms, at 402.88 eV in r²SCAN, which lie from 402.74 to 403.32)", "eV": {"r²SCAN": -0.35, "HSE06": -0.37, "PBEsol": -0.4}, "initial-state_part_in_r²SCAN_eV": 0.57, "final-state_part_in_r²SCAN_eV": -0.92}], "in_r²SCAN": {"bader_charge_without_and_with_the_hole_e": [-1.25, -1.2], "species'_gain_of_bader_electrons_with_the_hole": 0.1, "range_of_the_like_atoms'_initial-state_shifts_from_this_one_eV": [-0.08, 0.16], "correction_for_the_hole's_images_already_included_eV": 2.98}}, {"line": "O 1s", "atom": "O5", "which_is": "surface O bonded to H and Zr, and to Ta of the species", "atoms_like_it_with_itself": 1, "bond_lengths_ang": {"H": [0.97], "Zr": [2.2], "species Ta": [2.13]}, "hydrogen_bonds": ["donated to O, 1.95 Å from the H"], "height_over_the_clean_face's_outermost_heavy_atom_ang": 0.9, "binding_energy_eV": {"r²SCAN": 535.74, "HSE06": 535.74, "PBEsol": 535.74}, "shifts": [{"from": "the substrate's own line", "eV": {"r²SCAN": 1.08, "HSE06": 1.1, "PBEsol": 0.91}, "initial-state_part_in_r²SCAN_eV": 0.28, "final-state_part_in_r²SCAN_eV": 0.8}], "in_r²SCAN": {"bader_charge_without_and_with_the_hole_e": [-1.33, -0.87], "correction_for_the_hole's_images_already_included_eV": 2.8}}, {"line": "Zr 3d5/2", "atom": "Zr6", "which_is": "surface Zr bonded to 6 O", "atoms_like_it_with_itself": 1, "bond_lengths_ang": {"O": [2.07, 2.1, 2.11, 2.12, 2.14, 2.16]}, "height_over_the_clean_face's_outermost_heavy_atom_ang": -1.9, "binding_energy_eV": {"r²SCAN": 186.11, "HSE06": 186.16, "PBEsol": 185.79}, "shifts": [{"from": "the substrate's own line", "eV": {"r²SCAN": 0.0, "HSE06": 0.04, "PBEsol": 0.01}, "initial-state_part_in_r²SCAN_eV": -0.03, "final-state_part_in_r²SCAN_eV": 0.03}], "in_r²SCAN": {"bader_charge_without_and_with_the_hole_e": [2.61, 2.65], "correction_for_the_hole's_images_already_included_eV": 2.52}}, {"line": "O 1s", "atom": "O7", "which_is": "surface O bonded to 2 Zr", "atoms_like_it_with_itself": 1, "bond_lengths_ang": {"Zr": [1.99, 2.04]}, "hydrogen_bonds": ["accepted from N, 1.74 Å from the H"], "height_over_the_clean_face's_outermost_heavy_atom_ang": -0.4, "binding_energy_eV": {"r²SCAN": 533.62, "HSE06": 533.56, "PBEsol": 533.84}, "shifts": [{"from": "the substrate's own line", "eV": {"r²SCAN": -1.04, "HSE06": -1.08, "PBEsol": -0.99}, "initial-state_part_in_r²SCAN_eV": -0.92, "final-state_part_in_r²SCAN_eV": -0.12}], "in_r²SCAN": {"bader_charge_without_and_with_the_hole_e": [-1.25, -0.78], "correction_for_the_hole's_images_already_included_eV": 2.6}}], "agreement_of_the_functionals": {"shifts_whose_sign_they_agree_on": 5, "shifts_whose_sign_they_disagree_on": 0, "other_shifts_within_0.1_eV_of_zero_in_one_or_more": 2, "their_mean_span": "0.10 eV, or 16% of the shifts' mean size"}, "clean_face's_top_atoms'_binding_energies_in_r²SCAN_eV": ["O bonded to H and 2 Zr, 0.0 Å deep: 535.68", "O bonded to H and 2 Zr, 0.3 Å deep: 536.22", "Zr bonded to 7 O, 1.2 Å deep: 186.55", "O bonded to 3 Zr, 1.2 Å deep: 534.07", "Zr bonded to 6 O, 1.7 Å deep: 185.88", "O bonded to 4 Zr, 2.6 Å deep: 534.58", "Zr bonded to 7 O, 2.0 Å deep: 186.24", "O bonded to 3 Zr, 1.8 Å deep: 534.34", "O bonded to 3 Zr, 2.8 Å deep: 534.17"], "structure": {"about": "In Å, with z along the outward normal. The atoms with lines are numbered, and the rest of the species and the slab's nearest atoms follow.", "cell_ang": [[11.97, 0.0, 0.0], [-4.981, 11.115, 0.0], [0.0, 0.0, 27.0]], "atoms": ["Ta1 0.00 0.00 0.00", "N2 2.28 0.01 -0.62", "C3 -2.92 0.68 0.77", "N4 -2.00 0.06 -0.16", "O5 0.06 0.67 -2.02", "Zr6 -2.35 -0.94 -4.78", "O7 2.33 -0.45 -3.33", "H 2.22 -0.35 -1.59", "C 0.90 -1.72 2.43", "N 0.29 -0.49 1.95", "C -0.14 0.28 3.10", "H 0.20 -2.28 3.06", "H 1.20 -2.36 1.60", "H 1.79 -1.50 3.04", "H -0.61 1.21 2.81", "H 0.70 0.51 3.77", "H -0.86 -0.30 3.69", "C 0.91 -2.75 -1.46", "N 0.08 -1.98 -0.58", "C -0.90 -2.87 0.04", "H 1.61 -3.41 -0.92", "H 1.47 -2.12 -2.15", "H 0.28 -3.45 -2.04", "H -1.53 -2.34 0.75", "H -0.40 -3.70 0.57", "H -1.54 -3.33 -0.73", "C -0.67 2.99 -0.16", "N 0.10 1.97 0.54", "C 1.04 2.62 1.43", "H -1.49 2.55 -0.73", "H -0.04 3.58 -0.84", "H -1.11 3.71 0.56", "H 1.68 3.33 0.90", "H 1.67 1.88 1.93", "H 0.51 3.19 2.21", "C 3.21 -0.88 0.11", "C 2.92 1.32 -0.81", "H 2.80 -1.88 0.17", "H 3.35 -0.50 1.13", "H 4.18 -0.91 -0.39", "H 3.83 1.21 -1.42", "H 2.24 1.99 -1.33", "H 3.20 1.75 0.15", "C -2.70 -0.46 -1.31", "H -2.38 1.17 1.58", "H -3.55 1.43 0.26", "H -3.60 -0.07 1.21", "H -3.52 -1.14 -1.01", "H -3.15 0.35 -1.91", "H -2.00 -1.02 -1.95", "H -0.36 1.54 -2.11", "Zr 3.39 -1.16 -4.85", "Zr 0.74 0.57 -4.11", "O -4.23 -1.53 -4.14", "O -0.46 -1.40 -3.97", "O -1.98 -2.95 -5.32", "O -2.77 -0.98 -6.85", "O -3.44 0.88 -4.48", "O -1.11 0.68 -5.47", "H 3.71 -2.76 -2.53", "Zr 0.13 -3.38 -4.55", "O 1.68 -0.15 -5.80", "O -0.46 2.53 -3.79", "O -1.12 -4.90 -3.84", "O 2.11 -2.81 -4.76", "H 2.12 -7.10 -2.69", "H -3.51 -3.44 -2.73", "O 2.08 2.26 -4.13", "O 1.38 -5.17 -4.08", "O 4.36 0.78 -5.27", "O 5.26 -1.22 -3.82", "O 4.16 -3.52 -2.92", "O 1.61 -7.77 -3.16", "O -2.09 -7.23 -2.91"]}, "run_times": ["the ground state of a slab in VASP, in PBEsol and then r²SCAN and then HSE06, with its answer to a field (172 atoms): 4,693 s on 16 vCPUs (Intel Xeon).", "a core hole of a slab in VASP, in PBEsol and then r²SCAN and then HSE06, 7 runs (172 atoms): 2,568 to 3,748 s each on 16 vCPUs (AMD EPYC, Intel Xeon)."]}